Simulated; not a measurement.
{"series": "Core levels after adsorption of the C2 hydrocarbons on bare Si(100), with buckled dimers (p(2×2))", "what_changes": "the order of the C–C bond", "about": "These values are gathered from the members' own records, and the series may have further members that aren't given here. A pair of members is compared in the methods that have both. The methods disagree on it if two put it in opposite orders, each by more than any stated margin, and it's otherwise too close to tell if one is within that margin. Signs are counted likewise. A percentage is null where the mean size is within the margin. Agreement between methods doesn't show that they're right.", "quantities": [{"quantity": "C 1s binding energy from the clean face's vacuum level, in eV", "methods_and_checks": ["Plane-wave PAW DFT in VASP 6.6.1, as the difference of total energies with and without a core hole, corrected on a surface for the hole's periodic images. Each functional takes the same structure, which r²SCAN+rVV10 in our DFT code relaxed, mostly from a learned potential's proposal. Each element's binding energies are tied to one measured line, so the functionals' agreement on their size shows little, and it's their changes between members that test them. The runs have a frozen core, and on our test molecules r²SCAN's 2p shifts of Al, Si, P and S were on average 6 to 7% larger than all-electron PySCF's, by up to 0.6 eV, and some metals' were off by as large a share or more. A small shift whose initial- and final-state parts nearly cancel can be off by a larger one. A member with unlike atoms of an element gives the sort that its note names. Unless the quantity names an element, that atom can be of another element from one member to the next, as the one that binds comes first. Outside metals each face has its own zero, its vacuum level, so a change of binding energy between faces includes that of their potentials, and spectra wouldn't show it as it stands. Members can differ in their site and coverage, and their own records have the known errors."], "members": [{"member": "C2H4", "note": "1s of C in C2H4, bonded to 2 H and C, and to Si of the surface", "r²SCAN": 288.86, "HSE06": 288.87, "PBEsol": 288.93}, {"member": "C2H2", "note": "1s of C in C2H2, bonded to H and C, and to Si of the surface; its own record has a doubt. Its energy was slow to settle, probably as electrons drifted into a level that the hole pulls down, so every functional's value may include some or all of that transfer.", "r²SCAN": 288.78, "HSE06": 288.83, "PBEsol": 288.85}], "agreement": {"margin": 0.1, "all methods": {"on_each_member's_sign": {"agree": 2, "disagree": 0}, "on_each_pair's_order": {"agree": 0, "disagree": 0, "too_close_to_tell": 1}}, "HSE06 against r²SCAN": {"on_each_member's_sign": {"agree": 2, "disagree": 0}, "on_each_pair's_order": {"agree": 0, "disagree": 0, "too_close_to_tell": 1}, "mean_difference": 0.03, "mean_absolute_difference_as_percent_of_the_mean_size": 0.0, "mean_absolute_difference_in_changes_between_members_as_percent_of_their_mean_size": null}, "PBEsol against r²SCAN": {"on_each_member's_sign": {"agree": 2, "disagree": 0}, "on_each_pair's_order": {"agree": 0, "disagree": 0, "too_close_to_tell": 1}, "mean_difference": 0.07, "mean_absolute_difference_as_percent_of_the_mean_size": 0.0, "mean_absolute_difference_in_changes_between_members_as_percent_of_their_mean_size": null}}}, {"quantity": "shift of the named atom's line from the free molecule's, in eV", "methods_and_checks": ["Plane-wave PAW DFT in VASP 6.6.1, as the difference of total energies with and without a core hole, corrected on a surface for the hole's periodic images. Each functional takes the same structure, which r²SCAN+rVV10 in our DFT code relaxed, mostly from a learned potential's proposal. Each element's binding energies are tied to one measured line, so the functionals' agreement on their size shows little, and it's their changes between members that test them. The runs have a frozen core, and on our test molecules r²SCAN's 2p shifts of Al, Si, P and S were on average 6 to 7% larger than all-electron PySCF's, by up to 0.6 eV, and some metals' were off by as large a share or more. A small shift whose initial- and final-state parts nearly cancel can be off by a larger one. A member with unlike atoms of an element gives the sort that its note names. Unless the quantity names an element, that atom can be of another element from one member to the next, as the one that binds comes first. Outside metals each face has its own zero, its vacuum level, so a change of binding energy between faces includes that of their potentials, and spectra wouldn't show it as it stands. Members can differ in their site and coverage, and their own records have the known errors."], "members": [{"member": "C2H4", "note": "1s of C in C2H4, bonded to 2 H and C, and to Si of the surface; counted from free C2H4's C bonded to 2 H and C", "r²SCAN": -1.97, "HSE06": -1.98, "PBEsol": -2.0}, {"member": "C2H2", "note": "1s of C in C2H2, bonded to H and C, and to Si of the surface; counted from free C2H2's C bonded to H and C; its own record has a doubt. Its energy was slow to settle, probably as electrons drifted into a level that the hole pulls down, so every functional's value may include some or all of that transfer.", "r²SCAN": -2.58, "HSE06": -2.58, "PBEsol": -2.62}], "agreement": {"margin": 0.1, "all methods": {"on_each_member's_sign": {"agree": 2, "disagree": 0}, "on_each_pair's_order": {"agree": 1, "disagree": 0}}, "HSE06 against r²SCAN": {"on_each_member's_sign": {"agree": 2, "disagree": 0}, "on_each_pair's_order": {"agree": 1, "disagree": 0}, "mean_difference": -0.005, "mean_absolute_difference_as_percent_of_the_mean_size": 0.2, "mean_absolute_difference_in_changes_between_members_as_percent_of_their_mean_size": 1.6}, "PBEsol against r²SCAN": {"on_each_member's_sign": {"agree": 2, "disagree": 0}, "on_each_pair's_order": {"agree": 1, "disagree": 0}, "mean_difference": -0.035, "mean_absolute_difference_as_percent_of_the_mean_size": 1.5, "mean_absolute_difference_in_changes_between_members_as_percent_of_their_mean_size": 1.6}}}, {"quantity": "shift from the substrate's own line, of a surface atom that the species has changed, in eV", "methods_and_checks": ["Plane-wave PAW DFT in VASP 6.6.1, as the difference of total energies with and without a core hole, corrected on a surface for the hole's periodic images. Each functional takes the same structure, which r²SCAN+rVV10 in our DFT code relaxed, mostly from a learned potential's proposal. Each element's binding energies are tied to one measured line, so the functionals' agreement on their size shows little, and it's their changes between members that test them. The runs have a frozen core, and on our test molecules r²SCAN's 2p shifts of Al, Si, P and S were on average 6 to 7% larger than all-electron PySCF's, by up to 0.6 eV, and some metals' were off by as large a share or more. A small shift whose initial- and final-state parts nearly cancel can be off by a larger one. A member with unlike atoms of an element gives the sort that its note names. Unless the quantity names an element, that atom can be of another element from one member to the next, as the one that binds comes first. Outside metals each face has its own zero, its vacuum level, so a change of binding energy between faces includes that of their potentials, and spectra wouldn't show it as it stands. Members can differ in their site and coverage, and their own records have the known errors."], "members": [{"member": "C2H4", "note": "2p3/2 of surface Si bonded to 3 Si, and to C of the species", "r²SCAN": -0.22, "HSE06": -0.23, "PBEsol": -0.2}, {"member": "C2H2", "note": "2p3/2 of surface Si bonded to 3 Si, and to C of the species", "r²SCAN": -0.12, "HSE06": -0.12, "PBEsol": -0.12}], "agreement": {"margin": 0.1, "all methods": {"on_each_member's_sign": {"agree": 2, "disagree": 0}, "on_each_pair's_order": {"agree": 0, "disagree": 0, "too_close_to_tell": 1}}, "HSE06 against r²SCAN": {"on_each_member's_sign": {"agree": 2, "disagree": 0}, "on_each_pair's_order": {"agree": 0, "disagree": 0, "too_close_to_tell": 1}, "mean_difference": -0.005, "mean_absolute_difference_as_percent_of_the_mean_size": 2.9, "mean_absolute_difference_in_changes_between_members_as_percent_of_their_mean_size": null}, "PBEsol against r²SCAN": {"on_each_member's_sign": {"agree": 2, "disagree": 0}, "on_each_pair's_order": {"agree": 0, "disagree": 0, "too_close_to_tell": 1}, "mean_difference": 0.01, "mean_absolute_difference_as_percent_of_the_mean_size": 5.9, "mean_absolute_difference_in_changes_between_members_as_percent_of_their_mean_size": null}}}]}